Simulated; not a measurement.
{"material": "amorphous SiO₂/largely crystalline HfO₂ with an oxide layer of 75% Ti and 25% Tc", "family": "dipole layers between amorphous silica and largely crystalline hafnia", "design": {"dopant": "Tc", "codopant": "Ti", "share": 75}, "added_cations_1e14_per_cm2": {"Tc": 1.81, "Ti": 5.44}, "method": "Learned potentials made this structure. NEP89 quenched the two films, and PET-MAD relaxed them, and then, with every mass set to 25 u, melted the middle of the stack at 5000 K, held it at 3200 K for 4.5 ps, cooled it to 1400 K in 9 ps and then to 100 K, and relaxed it. r²SCAN at 500 eV (PAW, Γ point, dipole correction) then relaxed it for up to 12 steps, towards 0.12 eV/Å. Atoms tagged 0 stayed where the potentials put them, and those tagged 2 moved as one body. The undoped stacks' and crystalline oxides' values were calculated beforehand in the DFT code, with the same PAW files. A threshold shift is the vacuum step of a blank, which is the same stack with a layer of HfO₂, less this stack's. In trials with Tc alone, no chain of bonds joined the silica to the hafnia in 8 of 11 cells. The shift of such a cell is that of two separate faces with the oxide between them, and not of a bonded gate stack.", "check_against_measurements": "This method missed its check: for six elements, differences between mean shifts were 0.32 V off, where 0.25 was allowed and predicting no change gives 0.44. That supports a large change's direction, and not its size. The other quantities are unchecked. No measured shift was compared for Tc. Measured with Ti alone, in other stacks: about +0.25 V for 1 nm of its oxide (Maeng et al., Applied Physics Letters 96, 082905, 2010).", "limits": "There is no silicon channel, gate metal or fixed charge, and the layer was put at the interface by hand. The potentials have no explicit long-range electrostatics. PET-MAD's energies favour large dipoles more than r²SCAN's do, so it probably exaggerates differences between layers. The slab's free faces can set its gap. The melt's height is fixed by an assumed volume for each oxide, which the added thickness mostly repeats.", "note": "This is one small glass. Its step scatters from glass to glass by 0.6 to 1.2 V, depending on the layer, so only the mean of many is a prediction. A state's shares are as the DFT code divides it among the atoms, and another division would give other shares.", "zero_of_the_shifts": "The blank only adds HfO₂ to HfO₂, which should shift nothing, yet its vacuum step lies 0.26 ± 0.05 V from that of the stack with no layer, for an unknown cause. So the zero of these shifts is unsure by about that much, and those from the blank were mostly more negative than the measured ones.", "threshold_shift_of_all_cells_V": {"mean": -0.349, "standard_error": 0.079, "cells": 114, "mean_from_the_stack_with_no_layer": -0.101}, "r2SCAN": {"vacuum_step_hafnia_less_silica_eV": -1.686, "slab_gap_eV": 1.41, "highest_filled_state_shares": {"O": 0.95, "Si": 0.0, "Hf": 0.05, "Ti": 0.0, "Tc": 0.0}, "lowest_empty_state_shares": {"O": 0.49, "Si": 0.01, "Hf": 0.0, "Ti": 0.02, "Tc": 0.47}, "threshold_shift_V": 0.596, "largest_force_left_eV_per_angstrom": 0.099, "dopants": {"Tc": {"effective_coordination_number": 3.93, "oxygen_bond_angstrom": 1.715, "share_of_its_oxygens_on_Si": 0.12, "share_of_its_oxygens_on_Hf": 0.12}, "Ti": {"effective_coordination_number": 4.23, "oxygen_bond_angstrom": 1.839, "share_of_its_oxygens_on_Si": 0.29, "share_of_its_oxygens_on_Hf": 0.48}}, "Si_O_Si_bridges": 43, "oxygens_on_one_Si": 10, "O_O_bonds": 0}, "structure_from_the_learned_potentials": {"cell_angstrom": [10.5, 10.5, 30.0], "elements": "O O O Si O O Si Si O O O O O O Si O O Si Si O O O Si O O Si Si Si Si O O O Si Si O O O O O O O O O Si O Si O O O O O O Si Si Si O Si O Si O Si O O Si O Si Si O O O O O O O Hf Hf O O O Hf O O O Hf O Hf Hf O O O O Hf O Hf O O Hf O Hf O Hf O O Hf O Hf O O O O O O Hf O O O O Hf Hf Hf O O O O O Hf O Hf O O O Hf Hf Hf O O Hf O Hf O O O O O O Ti O Ti O O O O O O Ti O O O O Ti Tc Ti O O O O Ti O O Tc O", "tags": "010101000100110001111001111100000010100001110011001100111000000011110011212111122111122221111111211112222122122221112211222111121211211221221121111111111111111111111111111", "positions_angstrom": [[1.491, 1.993, 8.902], [3.736, 5.579, 12.017], [9.067, 2.102, 5.396], [6.511, 9.416, 10.784], [9.126, 8.83, 7.553], [4.554, 2.933, 12.271], [10.117, 4.784, 8.277], [3.852, 3.66, 6.565], [1.049, 8.034, 7.62], [5.434, 8.586, 9.949], [8.272, 7.332, 5.553], [5.706, 0.946, 8.123], [7.111, 2.017, 10.014], [0.264, 10.144, 9.193], [5.2, 6.271, 7.179], [8.322, 10.027, 5.358], [3.523, 3.583, 8.125], [0.437, 1.144, 9.821], [3.313, 4.003, 12.153], [10.488, 3.528, 12.339], [9.56, 9.286, 16.199], [2.605, 4.09, 5.652], [10.39, 8.672, 8.556], [0.893, 1.133, 11.411], [9.354, 6.026, 12.039], [8.392, 2.341, 10.962], [6.688, 8.441, 13.38], [9.184, 4.493, 12.6], [1.323, 4.971, 6.027], [8.034, 4.657, 5.75], [4.728, 7.453, 6.173], [4.507, 6.543, 8.627], [7.152, 0.854, 8.874], [3.943, 8.838, 6.469], [3.072, 7.766, 10.456], [4.949, 4.838, 6.475], [10.1, 4.973, 9.846], [9.481, 3.463, 7.573], [6.614, 1.457, 5.677], [8.233, 0.871, 7.655], [0.058, 4.29, 5.287], [7.523, 9.997, 9.675], [5.85, 0.167, 11.577], [4.122, 7.972, 9.273], [1.112, 4.947, 7.655], [1.286, 8.006, 6.008], [9.581, 2.043, 9.87], [2.598, 3.686, 10.699], [4.82, 10.1, 6.042], [6.773, 6.34, 7.44], [8.063, 3.797, 11.613], [10.11, 7.665, 9.843], [9.26, 3.594, 5.956], [5.319, 1.043, 6.532], [2.869, 2.743, 9.389], [2.618, 7.72, 13.045], [0.007, 1.891, 12.578], [9.29, 6.03, 7.638], [9.034, 8.709, 5.929], [0.013, 8.662, 5.279], [8.076, 6.075, 6.556], [2.578, 8.879, 5.619], [1.52, 6.485, 5.53], [8.101, 0.973, 6.032], [7.278, 8.506, 11.881], [2.717, 6.82, 11.725], [10.313, 6.324, 10.748], [1.282, 6.224, 11.363], [3.565, 8.89, 8.048], [4.25, 2.17, 6.136], [3.778, 1.519, 10.004], [8.928, 1.452, 12.259], [6.855, 5.416, 24.014], [7.65, 1.964, 19.038], [4.143, 5.653, 24.114], [4.284, 9.14, 20.321], [5.63, 0.613, 15.7], [2.559, 0.725, 20.712], [0.036, 8.801, 18.716], [4.26, 1.751, 24.154], [8.167, 0.302, 24.156], [7.918, 4.224, 17.567], [5.033, 4.906, 18.277], [6.594, 3.68, 18.972], [7.87, 10.232, 19.956], [6.924, 7.344, 23.328], [1.361, 3.609, 22.545], [5.221, 7.366, 24.547], [10.441, 3.534, 24.133], [2.386, 6.494, 21.06], [4.553, 6.346, 15.678], [1.354, 0.058, 19.141], [8.299, 6.988, 19.528], [1.257, 7.196, 19.285], [8.127, 1.512, 21.891], [7.429, 4.29, 20.761], [9.517, 9.124, 23.949], [1.222, 9.178, 14.602], [4.035, 5.601, 20.311], [7.47, 9.288, 14.467], [9.253, 1.479, 20.223], [7.984, 8.102, 24.721], [8.27, 6.226, 22.183], [9.133, 5.153, 23.708], [5.65, 2.0, 22.721], [8.776, 3.48, 15.955], [2.674, 2.16, 23.072], [4.853, 5.44, 22.299], [0.026, 10.342, 20.718], [2.289, 5.066, 23.551], [2.938, 0.042, 24.313], [8.442, 9.057, 22.239], [6.345, 3.922, 22.566], [2.916, 6.196, 18.567], [3.223, 9.301, 22.048], [10.472, 1.468, 18.585], [10.216, 6.813, 24.194], [4.132, 8.98, 23.783], [0.858, 3.387, 18.582], [3.782, 2.154, 19.958], [4.59, 3.701, 24.628], [5.451, 0.061, 24.274], [7.978, 3.34, 23.612], [3.67, 9.256, 15.616], [0.002, 7.274, 20.925], [9.222, 5.469, 20.405], [2.332, 3.676, 20.509], [9.344, 1.845, 23.491], [9.832, 3.445, 19.964], [0.165, 0.396, 24.101], [0.195, 3.328, 16.545], [1.822, 2.845, 15.156], [6.787, 0.16, 22.648], [9.086, 8.658, 20.202], [8.234, 1.658, 15.686], [2.836, 7.394, 24.009], [1.646, 0.264, 22.58], [4.98, 7.308, 20.15], [1.253, 6.871, 22.802], [5.758, 8.815, 22.38], [0.252, 1.944, 21.99], [10.483, 5.076, 22.113], [0.795, 8.84, 22.917], [5.423, 0.385, 20.642], [3.345, 0.209, 12.812], [4.087, 0.229, 16.552], [0.536, 1.694, 14.083], [4.379, 1.212, 11.683], [5.105, 8.654, 13.384], [2.515, 8.838, 19.411], [1.173, 7.41, 16.778], [7.168, 6.774, 16.54], [8.908, 4.463, 14.199], [6.817, 6.792, 13.794], [3.692, 5.413, 17.174], [3.087, 1.536, 15.75], [5.017, 3.688, 20.599], [2.581, 4.155, 16.72], [2.502, 3.795, 13.556], [6.424, 0.497, 18.914], [6.266, 6.067, 15.334], [7.352, 0.076, 15.813], [6.489, 4.389, 15.313], [2.416, 1.972, 18.511], [1.638, 10.239, 17.072], [4.593, 10.154, 18.365], [3.405, 9.169, 13.788], [7.174, 10.057, 17.512], [5.284, 2.122, 18.518], [0.722, 8.99, 16.219], [0.32, 5.423, 18.918]]}, "structure_after_r2SCAN": {"cell_angstrom": [10.5, 10.5, 30.0], "elements": "O O O Si O O Si Si O O O O O O Si O O Si Si O O O Si O O Si Si Si Si O O O Si Si O O O O O O O O O Si O Si O O O O O O Si Si Si O Si O Si O Si O O Si O Si Si O O O O O O O Hf Hf O O O Hf O O O Hf O Hf Hf O O O O Hf O Hf O O Hf O Hf O Hf O O Hf O Hf O O O O O O Hf O O O O Hf Hf Hf O O O O O Hf O Hf O O O Hf Hf Hf O O Hf O Hf O O O O O O Ti O Ti O O O O O O Ti O O O O Ti Tc Ti O O O O Ti O O Tc O", "tags": "010101000100110001111001111100000010100001110011001100111000000011110011212111122111122221111111211112222122122221112211222111121211211221221121111111111111111111111111111", "positions_angstrom": [[1.491, 1.993, 8.902], [3.778, 5.57, 11.943], [9.067, 2.102, 5.396], [6.534, 9.415, 10.732], [9.126, 8.83, 7.553], [4.573, 2.936, 12.22], [10.117, 4.784, 8.277], [3.852, 3.66, 6.565], [1.049, 8.034, 7.62], [5.445, 8.619, 9.89], [8.272, 7.332, 5.553], [5.706, 0.946, 8.123], [7.09, 2.026, 9.998], [0.266, 10.144, 9.19], [5.2, 6.271, 7.179], [8.322, 10.027, 5.358], [3.523, 3.583, 8.125], [0.427, 1.145, 9.804], [3.339, 4.001, 12.085], [10.45, 3.561, 12.354], [9.465, 9.437, 15.856], [2.605, 4.09, 5.652], [10.39, 8.672, 8.556], [0.869, 1.159, 11.394], [9.363, 6.064, 12.006], [8.378, 2.358, 10.922], [6.649, 8.279, 13.207], [9.142, 4.533, 12.53], [1.323, 4.971, 6.027], [8.034, 4.657, 5.75], [4.728, 7.453, 6.173], [4.507, 6.543, 8.627], [7.152, 0.854, 8.874], [3.943, 8.838, 6.469], [3.1, 7.795, 10.475], [4.949, 4.838, 6.475], [10.099, 4.966, 9.844], [9.481, 3.463, 7.573], [6.614, 1.457, 5.677], [8.233, 0.871, 7.655], [0.058, 4.29, 5.287], [7.563, 10.004, 9.651], [5.905, 0.161, 11.553], [4.127, 7.975, 9.263], [1.112, 4.947, 7.655], [1.286, 8.006, 6.008], [9.567, 2.041, 9.842], [2.59, 3.674, 10.663], [4.82, 10.1, 6.042], [6.773, 6.34, 7.44], [8.052, 3.833, 11.525], [10.118, 7.674, 9.838], [9.26, 3.594, 5.956], [5.319, 1.043, 6.532], [2.874, 2.729, 9.365], [2.575, 7.628, 13.048], [-0.021, 1.916, 12.549], [9.29, 6.03, 7.638], [9.034, 8.709, 5.929], [0.013, 8.662, 5.279], [8.076, 6.075, 6.556], [2.578, 8.879, 5.619], [1.52, 6.485, 5.53], [8.101, 0.973, 6.032], [7.324, 8.454, 11.76], [2.727, 6.791, 11.689], [10.327, 6.327, 10.719], [1.305, 6.191, 11.298], [3.565, 8.89, 8.048], [4.25, 2.17, 6.136], [3.795, 1.51, 9.961], [8.898, 1.492, 12.236], [6.748, 5.536, 23.694], [7.559, 2.049, 18.754], [4.036, 5.773, 23.794], [4.199, 9.248, 20.024], [5.693, 0.552, 15.356], [2.468, 0.839, 20.393], [-0.046, 8.918, 18.402], [4.152, 1.871, 23.833], [8.06, 0.422, 23.836], [7.859, 4.234, 17.31], [4.978, 5.034, 17.972], [6.488, 3.745, 18.679], [7.774, 10.345, 19.703], [6.817, 7.464, 23.008], [1.254, 3.729, 22.225], [5.114, 7.486, 24.227], [10.333, 3.654, 23.813], [2.299, 6.607, 20.732], [4.612, 6.351, 15.354], [1.263, 0.166, 18.825], [8.217, 7.114, 19.193], [1.176, 7.317, 18.973], [8.015, 1.646, 21.584], [7.307, 4.411, 20.444], [9.41, 9.244, 23.629], [1.147, 9.324, 14.262], [3.964, 5.74, 19.998], [7.394, 9.0, 14.396], [9.17, 1.591, 19.937], [7.876, 8.222, 24.4], [8.163, 6.346, 21.863], [9.026, 5.273, 23.388], [5.543, 2.12, 22.4], [8.758, 3.428, 15.776], [2.566, 2.28, 22.752], [4.746, 5.56, 21.979], [-0.052, 10.446, 20.416], [2.182, 5.186, 23.231], [2.83, 0.163, 23.993], [8.335, 9.177, 21.919], [6.238, 4.042, 22.246], [2.859, 6.365, 18.241], [3.114, 9.417, 21.73], [10.391, 1.593, 18.319], [10.109, 6.933, 23.874], [4.025, 9.1, 23.463], [0.795, 3.523, 18.381], [3.686, 2.246, 19.619], [4.483, 3.821, 24.308], [5.344, 0.181, 23.954], [7.871, 3.46, 23.292], [3.607, 9.267, 15.426], [-0.096, 7.395, 20.609], [9.108, 5.595, 20.089], [2.19, 3.776, 20.148], [9.237, 1.965, 23.17], [9.716, 3.571, 19.678], [0.058, 0.516, 23.781], [0.171, 3.425, 16.332], [1.835, 2.875, 15.048], [6.68, 0.28, 22.328], [9.008, 8.771, 19.89], [8.254, 1.591, 15.489], [2.729, 7.514, 23.689], [1.539, 0.384, 22.26], [4.911, 7.427, 19.837], [1.145, 6.991, 22.482], [5.65, 8.935, 22.06], [0.143, 2.066, 21.67], [10.378, 5.194, 21.79], [0.687, 8.96, 22.596], [5.32, 0.515, 20.336], [3.339, 0.184, 12.66], [4.174, 0.274, 16.261], [0.52, 1.704, 14.042], [4.425, 1.209, 11.626], [5.079, 8.558, 13.165], [2.444, 8.961, 19.085], [1.082, 7.555, 16.427], [7.263, 6.503, 16.132], [8.746, 4.539, 14.102], [6.714, 6.58, 13.422], [3.65, 5.558, 16.879], [3.193, 1.602, 15.511], [4.886, 3.794, 20.272], [2.568, 4.255, 16.51], [2.491, 3.831, 13.462], [6.36, 0.578, 18.64], [6.261, 5.854, 14.985], [7.416, -0.026, 15.589], [6.328, 4.169, 15.037], [2.337, 2.05, 18.174], [1.516, 10.374, 16.736], [4.581, 10.212, 18.074], [3.401, 9.135, 13.619], [7.154, 10.066, 17.285], [5.194, 2.196, 18.189], [0.633, 9.129, 15.867], [0.244, 5.548, 18.619]]}, "run_times": ["melt and quench of 2 cells with the learned potential PET-MAD, 64 runs (171 atoms): 2,274 to 5,690 s each on 4 vCPUs (AMD EPYC, Intel Xeon).", "r²SCAN relaxation, 128 runs (171 atoms): 137 to 883 s each on 16 vCPUs (AMD EPYC, Intel Xeon).", "HSE06 single point, 3 runs (171 atoms): 1,009 to 1,162 s each on 16 vCPUs (AMD EPYC)."]}